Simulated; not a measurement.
{"material": "amorphous SiO₂/largely crystalline HfO₂ with an oxide layer of 75% Y and 25% Rb", "family": "dipole layers between amorphous silica and largely crystalline hafnia", "design": {"dopant": "Y", "codopant": "Rb", "share": 25}, "added_cations_1e14_per_cm2": {"Rb": 1.81, "Y": 5.44}, "method": "Learned potentials made this structure. NEP89 quenched the two films, and PET-MAD relaxed them, and then, with every mass set to 25 u, melted the middle of the stack at 5000 K, held it at 3200 K for 4.5 ps, cooled it to 1400 K in 9 ps and then to 100 K, and relaxed it. r²SCAN at 500 eV (PAW, Γ point, dipole correction) then relaxed it for up to 12 steps, towards 0.12 eV/Å. Atoms tagged 0 stayed where the potentials put them, and those tagged 2 moved as one body. The undoped stacks' and crystalline oxides' values were calculated beforehand in the DFT code, with the same PAW files. A threshold shift is the vacuum step of a blank, which is the same stack with a layer of HfO₂, less this stack's.", "check_against_measurements": "This method missed its check: for six elements, differences between mean shifts were 0.32 V off, where 0.25 was allowed and predicting no change gives 0.44. That supports a large change's direction, and not its size. The other quantities are unchecked. No measured shift was compared for Rb. Measured with Y alone, in other stacks: −0.14 V for 0.1 nm of its oxide, and −0.22 V for 0.7 nm (Zheng et al., IEEE Transactions on Electron Devices, 2022).", "limits": "There is no silicon channel, gate metal or fixed charge, and the layer was put at the interface by hand. The potentials have no explicit long-range electrostatics. PET-MAD's energies favour large dipoles more than r²SCAN's do, so it probably exaggerates differences between layers. The slab's free faces can set its gap. The melt's height is fixed by an assumed volume for each oxide, which the added thickness mostly repeats.", "note": "This is one small glass. Its step scatters from glass to glass by 0.6 to 1.2 V, depending on the layer, so only the mean of many is a prediction. A state's shares are as the DFT code divides it among the atoms, and another division would give other shares.", "zero_of_the_shifts": "The blank only adds HfO₂ to HfO₂, which should shift nothing, yet its vacuum step lies 0.26 ± 0.05 V from that of the stack with no layer, for an unknown cause. So the zero of these shifts is unsure by about that much, and those from the blank were mostly more negative than the measured ones.", "threshold_shift_of_all_cells_V": {"mean": -1.014, "standard_error": 0.09, "cells": 125, "mean_from_the_stack_with_no_layer": -0.749}, "r2SCAN": {"vacuum_step_hafnia_less_silica_eV": -0.802, "slab_gap_eV": 4.448, "highest_filled_state_shares": {"O": 0.95, "Si": 0.02, "Hf": 0.01, "Y": 0.02, "Rb": 0.01}, "lowest_empty_state_shares": {"O": 0.41, "Si": 0.0, "Hf": 0.59, "Y": 0.0, "Rb": 0.0}, "threshold_shift_V": -1.584, "largest_force_left_eV_per_angstrom": 0.078, "dopants": {"Rb": {"effective_coordination_number": 8.25, "oxygen_bond_angstrom": 3.049, "share_of_its_oxygens_on_Si": 0.84, "share_of_its_oxygens_on_Hf": 0.11}, "Y": {"effective_coordination_number": 5.09, "oxygen_bond_angstrom": 2.229, "share_of_its_oxygens_on_Si": 0.57, "share_of_its_oxygens_on_Hf": 0.43}}, "Si_O_Si_bridges": 42, "oxygens_on_one_Si": 12, "O_O_bonds": 0}, "structure_from_the_learned_potentials": {"cell_angstrom": [10.5, 10.5, 29.0], "elements": "O Si Si Si O O O Si O O O Si Si O Si O Si Si Si O Si O O Si O O O Si Si O O O O O Si O O Si O O Si O O O O Si O O Si O O O O Si O Si O O O Si Si O O Si O O O O O O O O Hf O O Hf O O O O Hf O O Hf Hf O Hf O O O Hf O Hf O O O O O Hf O Hf O O O Hf O O Hf O O Hf Hf O O Hf O O O O Hf Hf O O O O Hf O Hf O O Hf O O O Hf O O O Hf O Hf O O Hf O O Y Y O Y O O O Rb O Y Y Rb O O O Y", "tags": "111000111110010001101110010110011100010110000011001010110000011100100001212122111212211222111112212121112212111121222211221111222212112222221121111111111111111111", "positions_angstrom": [[2.108, 3.366, 13.962], [3.95, 4.329, 11.272], [6.372, 7.435, 9.068], [1.159, 3.825, 5.855], [6.919, 7.622, 5.87], [6.469, 1.469, 6.092], [10.191, 4.021, 9.739], [9.438, 2.695, 10.425], [8.347, 10.37, 13.977], [7.581, 0.362, 11.33], [3.818, 10.01, 11.109], [8.874, 3.632, 6.18], [10.361, 4.846, 8.356], [4.647, 3.524, 18.164], [3.841, 4.795, 5.659], [1.033, 4.197, 7.442], [7.846, 0.888, 6.769], [7.231, 1.087, 9.877], [4.694, 10.003, 9.771], [4.77, 3.497, 5.26], [6.536, 6.05, 11.799], [9.96, 1.244, 9.839], [2.049, 9.086, 12.811], [8.081, 8.376, 6.754], [1.217, 0.791, 8.092], [7.636, 4.927, 12.057], [1.856, 8.238, 7.272], [5.878, 2.356, 14.891], [0.446, 0.065, 9.308], [8.982, 2.022, 6.474], [10.392, 9.069, 8.724], [4.975, 5.526, 11.608], [5.431, 8.567, 9.746], [6.552, 7.102, 12.998], [2.26, 1.358, 6.989], [3.602, 4.779, 7.258], [3.718, 9.927, 8.482], [7.159, 0.264, 12.952], [2.317, 4.683, 5.066], [7.833, 2.597, 10.084], [3.288, 2.402, 13.399], [7.567, 8.204, 8.314], [1.594, 2.268, 5.84], [10.159, 4.002, 5.229], [4.715, 6.122, 5.337], [6.066, 3.047, 6.143], [2.428, 4.779, 11.336], [5.627, 0.817, 9.715], [0.318, 7.854, 7.748], [0.245, 6.421, 8.521], [1.348, 10.232, 10.606], [8.157, 9.908, 6.213], [2.496, 1.15, 12.708], [4.162, 3.597, 8.2], [9.751, 2.932, 11.976], [1.861, 7.801, 13.81], [7.372, 3.883, 5.618], [3.384, 2.216, 7.801], [7.768, 0.681, 8.355], [3.17, 9.232, 7.106], [5.41, 7.195, 6.347], [4.21, 3.875, 9.741], [6.914, 6.552, 10.262], [2.409, 10.3, 11.845], [5.585, 6.609, 7.862], [2.811, 0.039, 6.212], [4.226, 3.079, 12.266], [9.612, 7.793, 6.627], [8.996, 4.578, 7.503], [4.389, 8.449, 6.415], [5.712, 3.369, 7.715], [3.395, 7.266, 14.164], [4.211, 10.462, 23.505], [9.569, 8.728, 20.228], [5.683, 10.463, 22.12], [3.036, 10.423, 19.835], [2.918, 8.72, 23.877], [8.203, 6.961, 21.926], [6.761, 10.44, 18.255], [7.046, 8.677, 20.245], [0.392, 1.61, 18.364], [8.206, 3.462, 21.927], [9.475, 10.115, 18.093], [4.211, 3.462, 23.508], [6.795, 5.215, 22.412], [1.815, 8.712, 20.347], [0.504, 5.39, 18.521], [5.678, 6.964, 22.118], [0.112, 1.712, 23.928], [0.111, 8.714, 23.93], [5.969, 1.909, 18.355], [6.994, 6.833, 18.261], [8.566, 3.513, 19.81], [7.003, 1.715, 20.191], [9.544, 5.308, 20.082], [2.958, 10.463, 21.919], [5.359, 8.711, 23.933], [1.638, 10.393, 18.36], [9.463, 3.462, 23.508], [4.336, 5.181, 20.121], [1.544, 5.217, 22.406], [1.839, 1.722, 20.288], [1.305, 5.336, 16.666], [1.847, 7.232, 18.382], [1.548, 1.714, 22.405], [0.427, 6.966, 22.115], [6.36, 1.53, 16.249], [6.798, 1.712, 22.413], [4.305, 1.439, 19.453], [9.492, 1.621, 19.833], [5.837, 8.508, 17.789], [8.355, 6.995, 19.817], [5.683, 3.464, 22.121], [7.054, 5.226, 20.31], [1.547, 8.715, 22.404], [0.432, 10.464, 22.114], [0.11, 5.214, 23.931], [5.356, 5.214, 23.934], [9.798, 7.063, 18.235], [3.124, 3.341, 19.621], [9.461, 6.963, 23.508], [8.209, 10.456, 21.927], [1.844, 5.133, 20.05], [9.996, 3.629, 18.274], [10.222, 1.598, 16.481], [8.215, 10.371, 19.798], [2.956, 3.465, 21.924], [9.466, 10.46, 23.507], [8.169, 5.215, 23.881], [8.172, 1.715, 23.882], [0.403, 8.736, 18.773], [2.916, 5.219, 23.877], [4.271, 8.834, 19.398], [7.182, 3.558, 18.328], [6.796, 8.713, 22.411], [2.951, 6.972, 21.922], [0.43, 3.465, 22.115], [2.919, 1.716, 23.876], [4.208, 6.965, 23.506], [5.36, 1.712, 23.934], [3.3, 6.989, 19.779], [1.937, 2.967, 18.032], [8.169, 8.712, 23.884], [5.775, 5.158, 18.715], [6.761, 1.804, 13.545], [1.27, 8.155, 15.282], [0.73, 4.605, 12.614], [2.827, 7.057, 16.363], [5.798, 9.971, 13.171], [8.128, 3.608, 13.532], [4.294, 2.028, 14.63], [4.455, 6.593, 18.032], [6.418, 3.85, 14.954], [9.195, 7.021, 15.132], [0.956, 6.709, 13.039], [8.242, 0.107, 16.154], [5.464, 8.315, 14.378], [2.646, 7.287, 10.447], [9.956, 4.299, 14.452], [4.444, 8.614, 16.415], [7.041, 8.748, 16.136], [0.847, 3.408, 15.807]]}, "structure_after_r2SCAN": {"cell_angstrom": [10.5, 10.5, 29.0], "elements": "O Si Si Si O O O Si O O O Si Si O Si O Si Si Si O Si O O Si O O O Si Si O O O O O Si O O Si O O Si O O O O Si O O Si O O O O Si O Si O O O Si Si O O Si O O O O O O O O Hf O O Hf O O O O Hf O O Hf Hf O Hf O O O Hf O Hf O O O O O Hf O Hf O O O Hf O O Hf O O Hf Hf O O Hf O O O O Hf Hf O O O O Hf O Hf O O Hf O O O Hf O O O Hf O Hf O O Hf O O Y Y O Y O O O Rb O Y Y Rb O O O Y", "tags": "111000111110010001101110010110011100010110000011001010110000011100100001212122111212211222111112212121112212111121222211221111222212112222221121111111111111111111", "positions_angstrom": [[2.128, 3.262, 13.859], [3.972, 4.254, 11.276], [6.382, 7.413, 9.064], [1.159, 3.825, 5.855], [6.919, 7.622, 5.87], [6.469, 1.469, 6.092], [10.167, 4.01, 9.736], [9.409, 2.654, 10.378], [8.295, 10.001, 13.759], [7.615, 0.186, 11.199], [3.736, 9.889, 11.082], [8.874, 3.632, 6.18], [10.361, 4.846, 8.356], [4.566, 2.985, 17.832], [3.841, 4.795, 5.659], [1.033, 4.197, 7.442], [7.846, 0.888, 6.769], [7.205, 1.032, 9.856], [4.672, 9.953, 9.787], [4.77, 3.497, 5.26], [6.599, 5.95, 11.747], [9.93, 1.238, 9.756], [1.96, 9.008, 12.81], [8.081, 8.376, 6.754], [1.217, 0.791, 8.092], [7.736, 4.866, 12.036], [1.856, 8.238, 7.272], [5.856, 2.047, 14.726], [0.425, 0.056, 9.283], [8.982, 2.022, 6.474], [10.392, 9.069, 8.724], [5.053, 5.39, 11.626], [5.433, 8.529, 9.756], [6.594, 7.018, 12.922], [2.26, 1.358, 6.989], [3.602, 4.779, 7.258], [3.718, 9.927, 8.482], [7.129, 0.008, 12.782], [2.317, 4.683, 5.066], [7.788, 2.547, 10.119], [3.273, 2.272, 13.298], [7.567, 8.204, 8.314], [1.594, 2.268, 5.84], [10.159, 4.002, 5.229], [4.715, 6.122, 5.337], [6.066, 3.047, 6.143], [2.46, 4.724, 11.363], [5.593, 0.78, 9.742], [0.318, 7.854, 7.748], [0.245, 6.421, 8.521], [1.276, 10.191, 10.594], [8.157, 9.908, 6.213], [2.424, 1.062, 12.631], [4.162, 3.597, 8.2], [9.768, 2.803, 11.923], [1.741, 7.618, 13.661], [7.372, 3.883, 5.618], [3.384, 2.216, 7.801], [7.768, 0.681, 8.355], [3.17, 9.232, 7.106], [5.41, 7.195, 6.347], [4.203, 3.871, 9.73], [6.929, 6.479, 10.217], [2.333, 10.193, 11.816], [5.585, 6.609, 7.862], [2.811, 0.039, 6.212], [4.238, 2.943, 12.189], [9.612, 7.793, 6.627], [8.996, 4.578, 7.503], [4.389, 8.449, 6.415], [5.712, 3.369, 7.715], [3.267, 7.008, 13.878], [4.114, 9.914, 23.14], [9.476, 8.195, 19.859], [5.586, 9.915, 21.755], [2.94, 9.877, 19.482], [2.822, 8.171, 23.512], [8.107, 6.413, 21.561], [6.692, 9.943, 17.945], [6.942, 8.135, 19.852], [0.316, 1.055, 18.028], [8.11, 2.914, 21.562], [9.412, 9.618, 17.763], [4.114, 2.914, 23.143], [6.698, 4.667, 22.047], [1.705, 8.189, 19.987], [0.424, 4.913, 18.199], [5.582, 6.415, 21.753], [0.015, 1.164, 23.563], [0.015, 8.165, 23.566], [5.882, 1.385, 18.078], [6.918, 6.296, 17.892], [8.504, 3.002, 19.459], [6.917, 1.183, 19.87], [9.466, 4.798, 19.741], [2.861, 9.915, 21.554], [5.262, 8.163, 23.568], [1.566, 9.854, 17.992], [9.366, 2.914, 23.143], [4.259, 4.646, 19.765], [1.448, 4.669, 22.041], [1.727, 1.177, 19.923], [1.336, 4.817, 16.414], [1.774, 6.712, 18.058], [1.452, 1.166, 22.04], [0.33, 6.417, 21.75], [6.315, 1.107, 15.99], [6.702, 1.164, 22.048], [4.204, 0.904, 19.136], [9.397, 1.104, 19.478], [5.768, 8.003, 17.53], [8.268, 6.466, 19.449], [5.586, 2.915, 21.756], [6.972, 4.694, 19.944], [1.45, 8.167, 22.039], [0.335, 9.916, 21.75], [0.013, 4.666, 23.566], [5.26, 4.666, 23.569], [9.706, 6.55, 17.868], [3.029, 2.789, 19.255], [9.364, 6.415, 23.143], [8.112, 9.908, 21.562], [1.762, 4.587, 19.701], [9.967, 3.12, 17.935], [10.096, 1.11, 16.156], [8.144, 9.845, 19.46], [2.859, 2.917, 21.559], [9.369, 9.912, 23.142], [8.073, 4.667, 23.516], [8.075, 1.167, 23.518], [0.324, 8.209, 18.402], [2.819, 4.67, 23.512], [4.19, 8.293, 19.117], [7.117, 3.018, 17.997], [6.7, 8.165, 22.046], [2.855, 6.424, 21.557], [0.334, 2.917, 21.75], [2.823, 1.167, 23.512], [4.111, 6.416, 23.141], [5.263, 1.164, 23.569], [3.227, 6.448, 19.443], [1.889, 2.362, 17.651], [8.073, 8.164, 23.519], [5.696, 4.624, 18.353], [6.774, 1.552, 13.39], [1.186, 7.791, 15.174], [0.695, 4.501, 12.545], [2.786, 6.532, 16.062], [5.72, 9.793, 12.947], [8.1, 3.402, 13.431], [4.265, 1.77, 14.484], [4.378, 6.079, 17.694], [6.365, 3.548, 14.846], [8.998, 6.815, 14.685], [0.789, 6.644, 12.792], [8.177, -0.31, 15.909], [5.311, 8.147, 14.184], [2.633, 7.187, 10.377], [9.908, 4.061, 14.334], [4.315, 8.196, 16.219], [6.904, 8.34, 15.856], [0.749, 2.943, 15.588]]}, "run_times": ["melt and quench of 2 cells with the learned potential PET-MAD, 64 runs (162 atoms): 2,376 to 4,956 s each on 4 vCPUs (AMD EPYC, Intel Xeon).", "r²SCAN relaxation, 126 runs (162 atoms): 130 to 880 s each on 16 vCPUs (AMD EPYC, Intel Xeon).", "HSE06 single point, 4 runs (162 atoms): 788 to 1,684 s each on 16 vCPUs (Intel Xeon)."]}